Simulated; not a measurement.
{"formula": "C10H22N2O", "space_group": "C2/c", "property": "relaxed structure and formation energy", "method": {"name": "r²SCAN+rVV10", "program": "dft", "known_error": "On molecular and organic crystals with hydrogen in our tests, none with a Hubbard U, it put 14 formation energies 0.1 eV per atom below their measured enthalpies, and made volumes 5% too small, on average. Its competing phases and elements may have used any of our builds. Put on one zero, their energies agreed within 0.13 meV per atom in nine of ten, but about one magnetic run in fifty ended in another state."}, "notes": ["The hull is built from a list of measured and predicted phases of these elements, in the same method. Most of those were relaxed by a learned potential and then loosely by DFT, which in a few left the potential's cell as it was.", "The formation energy leaves out zero-point energy, which matters with so much hydrogen, and in our tests those of compounds rich in N–H bonds lay 0.06 to 0.19 eV per atom below their measured enthalpies.", "The cohesive energy is relative to free atoms, and not to free molecules.", "An organic compound can lie far above the hull and still keep, since its bonds change only over high barriers.", "The groups are judged by their atoms' distances, and leave out bonds to metals.", "A label such as C1 counts that element's sites, in the structure's order.", "The formation energy is relative to graphite, H₂ molecules, O₂ molecules and N₂ molecules.", "Our list of phases has no other structure of this formula, so none was compared.", "In a crystal of molecules, the gap in r²SCAN+rVV10 was typically 35 to 45% narrower than by G₀W₀ in our tests."], "values": {"formation_energy_eV_per_atom": -0.24, "energy_above_hull_meV_per_atom": 65, "cohesive_energy_eV_per_atom": 4.27, "band_gap_eV": 5.22, "gap_is_direct": false, "least_direct_gap_eV": 5.37, "density_g_per_cm3": 1.2, "volume_Å3_per_atom": 7.35, "magnetic_order": "none", "covalent_groups_of_non_metals_per_formula_unit": {"C10H20N2": 1, "H2O": 1}, "dimensions_of_bonding": 0, "is_polar": false, "nearest_neighbours_Å": {"H–O": 0.99, "H–N": 1.02, "C–H": 1.09}, "neighbours": {"C1 and C3": "1 H at 1.10 to 1.11 Å, 1 N at 1.46 to 1.47 Å and 2 C at 1.52 to 1.53 Å", "C2 and C4": "2 H at 1.09 to 1.10 Å (107° apart) and 2 C at 1.52 Å (C–C–C 111°)", "C5": "3 H at 1.09 Å and 1 C at 1.52 Å", "H1": "1 O at 0.99 Å, facing 1 N at 1.91 Å (O–H···N 166°)", "H2, H4, H5, H6, H7, H8, H9, H10 and H11": "1 C at 1.09 to 1.11 Å", "H3": "1 N at 1.02 Å, facing 1 O at 2.35 Å (N–H···O 161°)", "O": "2 H at 0.99 Å (99° apart)", "N": "1 H at 1.02 Å and 2 C at 1.46 and 1.47 Å (C–N–C 112°)"}, "lowest_mixture_of_other_formulas": [{"formula": "CH4", "space_group": "I-43m", "share_of_atoms": 0.5, "formation_energy_eV_per_atom": -0.258, "structure_is_from": "the Materials Project"}, {"formula": "NH3·H2O", "space_group": "Pbca", "share_of_atoms": 0.2, "formation_energy_eV_per_atom": -0.675}, {"formula": "C", "share_of_atoms": 0.186}, {"formula": "NH3", "space_group": "P2_13", "share_of_atoms": 0.114, "formation_energy_eV_per_atom": -0.365, "structure_is_from": "the Materials Project"}], "energy_above_that_mixture_meV_per_atom": 65}, "structure": {"cell": {"a": 15.426, "b": 4.912, "c": 13.588, "beta": 91.56}, "sites": [["C", "8f", 0.0172, 0.3736, 0.0268], ["C", "8f", 0.1129, 0.4076, 0.0532], ["C", "8f", 0.1251, 0.277, 0.4085], ["C", "8f", 0.1638, 0.477, 0.962], ["C", "8f", 0.1721, 0.2138, 0.3147], ["H", "8f", 0.0165, 0.3566, 0.8026], ["H", "8f", 0.0092, 0.2019, 0.9745], ["H", "8f", 0.0081, 0.1729, 0.3449], ["H", "8f", 0.1191, 0.4271, 0.6073], ["H", "8f", 0.1306, 0.1013, 0.4591], ["H", "8f", 0.1382, 0.2231, 0.0892], ["H", "8f", 0.143, 0.0392, 0.2764], ["H", "8f", 0.1633, 0.305, 0.9105], ["H", "8f", 0.1686, 0.3895, 0.2655], ["H", "8f", 0.2403, 0.1693, 0.3311], ["H", "8f", 0.2317, 0.4818, 0.482], ["O", "4e", 0, 0.7733, 0.25], ["N", "8f", 0.0332, 0.3311, 0.3851]], "relaxed_in": "r²SCAN+rVV10", "before_relaxation": {"source": "a measured one from the Crystallography Open Database", "space_group": "C2/c", "cell": {"a": 15.671, "b": 5.05, "c": 13.979, "beta": 90.85}, "sites": [["C", "8f", 0.0165, 0.3781, 0.0265], ["C", "8f", 0.111, 0.4095, 0.0513], ["C", "8f", 0.1238, 0.2896, 0.4074], ["C", "8f", 0.1615, 0.4719, 0.9612], ["C", "8f", 0.1716, 0.2357, 0.3157], ["H", "8f", 0.009, 0.292, 0.793], ["H", "8f", 0.0095, 0.2279, 0.9863], ["H", "8f", 0.013, 0.221, 0.353], ["H", "8f", 0.1168, 0.4457, 0.5943], ["H", "8f", 0.1284, 0.1385, 0.4477], ["H", "8f", 0.1322, 0.2531, 0.0811], ["H", "8f", 0.1336, 0.1561, 0.2706], ["H", "8f", 0.1594, 0.3216, 0.9203], ["H", "8f", 0.1925, 0.3975, 0.2905], ["H", "8f", 0.218, 0.1194, 0.3284], ["H", "8f", 0.2192, 0.4913, 0.4783], ["O", "4e", 0, 0.7832, 0.25], ["N", "8f", 0.0339, 0.3437, 0.3867]]}}, "measured": ["The calculation began from the structure of COD 4121605 (Fujita et al., Journal of the American Chemical Society, 2014, doi:10.1021/ja5001888)."], "notes_on_the_results": {"notes": ["DFT reaches this structure both by itself and after a learned potential has taken the relaxation's first steps. No distortion of lower symmetry was looked for, except any that an order of spins or orbitals brings, so the crystal may be unstable against one.", "Its volume ends 7% smaller than in the measured structure from which it began. The calculation leaves out thermal and zero-point expansion.", "The strongest bonds, judged by their lengths, form separate C₁₀H₂₀N₂ and H₂O groups, and the shortest contact between those is H–N at 1.91 Å. Between atoms other than H it is O–N at 2.88 Å.", "No moments survive from a start with parallel spins.", "The band gap is indirect, from a point near k = (0, 0.5, 0) to Γ. The least direct gap lies at Γ. Here k is in the reciprocal axes of the conventional cell."]}, "run_times": {"relaxation_and_ground_state": ["The learned potential PET-MAD, first guess at the structure, which DFT may not use (70 atoms): 42 s on 4 vCPUs (AMD EPYC).", "r²SCAN+rVV10 single point, 2 runs (70 atoms, 24 k-points, spin-polarised): 12 to 14 s each on 16 vCPUs (AMD EPYC).", "r²SCAN+rVV10 relaxation, 4 runs (70 atoms): from 10 s (15 k-points, 6 steps) to 21 s (15 k-points, 10 steps) on 16 vCPUs (AMD EPYC), summing to 66 s.", "r²SCAN+rVV10 single point with band energies, 2 runs (70 atoms, 24 k-points): 10 s (bands at 35 k-points) and 10 s (bands at 14 k-points) on 16 vCPUs (AMD EPYC).", "Together these used 33 vCPU-minutes."]}}